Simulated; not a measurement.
{"material": "amorphous Al₀.₅B₀.₅O₁.₀₉N₀.₂₇ on GaN", "family": "amorphous insulators on GaN and silicon carbide", "design": {"channel": "GaN", "host": "B", "guest": "Al", "share": 0.5, "nitrogen": 0.2}, "what": "one periodic stack of amorphous Al₀.₅B₀.₅O₁.₀₉N₀.₂₇ and GaN(0001), with two interfaces", "formula": "Al30Ga120B30H18N138O72", "method": "Quenched from the melt with the learned potential PET-MAD, and partly relaxed in r²SCAN with the channel's inner planes held. The barriers use this stack's line-up, HSE06 edges for the channel, and dielectric-dependent PBE0 edges for the vibrating glass. The channel is two mirrored halves, whose backs are capped with hydrogen and face each other across a gap.", "check_against_measurements": {"summary": "Barriers for holes were compared with 18 photoemission values from three groups, mostly of simple oxides on GaN. A change of insulator within one group's values was 0.63 eV off, against 1.03 eV for predicting no change, but among the metal oxides alone it was hardly better than predicting no change. Barriers for electrons failed the same check (1.6 eV off, no better than no change), and oxynitrides, the interface's own dipole and the other properties are unchecked.", "properties": {"barrier for holes": {"bar": "missed, with an error in a change of 0.63 eV, where 0.5 was allowed and predicting no change gives 1.03", "least_change_taken_as_resolved": "0.65 eV"}}, "failed": {"barrier for electrons": "an error in a change of 1.63 eV, against a bar of 0.50 and 1.60 for predicting no change"}}, "known_limit": "Against 12 measured cases on GaN and SiC, ten of this method's conduction edges were within about 0.8 eV, as often high as low. MgO's was about 3 eV too low, and that of an oxide of Al and Ti 1.5 eV too high. So a change in the barrier for electrons between insulators was no better than predicting none.", "caveats": ["By our own rule, a cell is partly crystallised if its cations' strongest Bragg peak is over half a perfect crystal's. Glassy ones have 0.15 to 0.4 of it, and some lie between.", "The hybrid's gaps of these glasses can miss those of real films by about 2 eV either way. Silica's is 9.9 eV against a measured 8.9 (Afanas'ev and Stesmans, 2000), and MgO's barriers on GaN are 2.3 eV for holes and 0.1 for electrons, against a measured 1.2 and 2.8 (Supardan and colleagues, 2019)."], "against_photoemission": "This very pair wasn't compared. In the check's Al₂O₃ on GaN, the insulator's conduction edge over the channel's valence edge is 0.13 eV above the median of 3 series of measurements (whose values span 0.8 eV), and the barrier for holes is within 0.1 eV of the median of 2 series of measurements (whose values span 0.8 eV). In the check's Al₀.₆₄Ti₀.₃₆O₁.₆₈ on GaN, the insulator's conduction edge over the channel's valence edge is 1.55 eV above one group's measured value, and the barrier for holes is 0.66 eV above one group's measured value. Nitrogen moves the valence edge, and this design may miss by another amount.", "quench_ps": 14.4, "partly_crystallised": false, "strongest_bragg_peak_of_the_cations": 0.252, "barriers_ev": {"electrons": 3.516, "holes": 0.285}, "r2scan_gap_at_one_k_point_ev": 0.851, "largest_force_left_ev_angstrom": 0.093, "structure_from_learned_potential": {"lattice_angstrom": [[9.567, 5.524, 0.0], [-9.567, 5.524, 0.0], [0.0, 0.0, 46.118]], "sites_fractional": [["Ga", 0.9983, 0.5036, 0.6103], ["Ga", 0.1679, 0.8325, 0.6073], ["Ga", 0.0007, 0.9964, 0.6054], ["Ga", 0.1622, 0.3293, 0.6035], ["Ga", 0.3295, 0.6709, 0.6093], ["Ga", 0.3381, 0.173, 0.6135], ["Ga", 0.4989, 0.5076, 0.6087], ["Ga", 0.6707, 0.8372, 0.6085], ["Ga", 0.5072, 0.001, 0.6072], ["Ga", 0.6725, 0.3319, 0.6087], ["Ga", 0.8348, 0.6666, 0.606], ["Ga", 0.8328, 0.1634, 0.6073], ["N", 0.1642, 0.6646, 0.5939], ["N", 0.3383, 0.005, 0.5974], ["N", 0.1717, 0.1636, 0.5936], ["N", 0.3305, 0.5031, 0.5945], ["N", 0.4997, 0.8309, 0.5946], ["N", 0.506, 0.3393, 0.5971], ["N", 0.6662, 0.6683, 0.5946], ["N", 0.8343, 0.9993, 0.5925], ["N", 0.6702, 0.1701, 0.5935], ["N", 0.831, 0.4975, 0.5944], ["N", 0.0037, 0.8323, 0.5929], ["N", 0.9956, 0.3353, 0.5948], ["Ga", 0.1663, 0.6657, 0.5519], ["Ga", 0.334, 0.0017, 0.5531], ["Ga", 0.1681, 0.1654, 0.5516], ["Ga", 0.3337, 0.5016, 0.5518], ["Ga", 0.4999, 0.8324, 0.5521], ["Ga", 0.5005, 0.3338, 0.5531], ["Ga", 0.6663, 0.6671, 0.552], ["Ga", 0.833, 0.9996, 0.5511], ["Ga", 0.6674, 0.1677, 0.5513], ["Ga", 0.833, 0.499, 0.5519], ["Ga", 0.0008, 0.8333, 0.5511], ["Ga", 0.9984, 0.334, 0.5519], ["N", 0.0, 0.5, 0.5382], ["N", 0.1667, 0.8333, 0.5382], ["N", 0.0, 0.0, 0.5382], ["N", 0.1667, 0.3333, 0.5382], ["N", 0.3333, 0.6667, 0.5382], ["N", 0.3333, 0.1667, 0.5382], ["N", 0.5, 0.5, 0.5382], ["N", 0.6667, 0.8333, 0.5382], ["N", 0.5, 0.0, 0.5382], ["N", 0.6667, 0.3333, 0.5382], ["N", 0.8333, 0.6667, 0.5382], ["N", 0.8333, 0.1667, 0.5382], ["Ga", 0.0, 0.5, 0.4958], ["Ga", 0.1667, 0.8333, 0.4958], ["Ga", 0.0, 0.0, 0.4958], ["Ga", 0.1667, 0.3333, 0.4958], ["Ga", 0.3333, 0.6667, 0.4958], ["Ga", 0.3333, 0.1667, 0.4958], ["Ga", 0.5, 0.5, 0.4958], ["Ga", 0.6667, 0.8333, 0.4958], ["Ga", 0.5, 0.0, 0.4958], ["Ga", 0.6667, 0.3333, 0.4958], ["Ga", 0.8333, 0.6667, 0.4958], ["Ga", 0.8333, 0.1667, 0.4958], ["N", 0.1667, 0.6667, 0.4819], ["N", 0.3333, 1.0, 0.4819], ["N", 0.1667, 0.1667, 0.4819], ["N", 0.3333, 0.5, 0.4819], ["N", 0.5, 0.8333, 0.4819], ["N", 0.5, 0.3333, 0.4819], ["N", 0.6667, 0.6667, 0.4819], ["N", 0.8333, 1.0, 0.4819], ["N", 0.6667, 0.1667, 0.4819], ["N", 0.8333, 0.5, 0.4819], ["N", 0.0, 0.8333, 0.4819], ["N", 1.0, 0.3333, 0.4819], ["Ga", 0.1667, 0.6667, 0.4394], ["Ga", 0.3333, 1.0, 0.4394], ["Ga", 0.1667, 0.1667, 0.4394], ["Ga", 0.3333, 0.5, 0.4394], ["Ga", 0.5, 0.8333, 0.4394], ["Ga", 0.5, 0.3333, 0.4394], ["Ga", 0.6667, 0.6667, 0.4394], ["Ga", 0.8333, 1.0, 0.4394], ["Ga", 0.6667, 0.1667, 0.4394], ["Ga", 0.8333, 0.5, 0.4394], ["Ga", 0.0, 0.8333, 0.4394], ["Ga", 1.0, 0.3333, 0.4394], ["N", 0.0, 0.5, 0.4256], ["N", 0.1667, 0.8333, 0.4256], ["N", 0.0, 0.0, 0.4256], ["N", 0.1667, 0.3333, 0.4256], ["N", 0.3333, 0.6667, 0.4256], ["N", 0.3333, 0.1667, 0.4256], ["N", 0.5, 0.5, 0.4256], ["N", 0.6667, 0.8333, 0.4256], ["N", 0.5, 0.0, 0.4256], ["N", 0.6667, 0.3333, 0.4256], ["N", 0.8333, 0.6667, 0.4256], ["N", 0.8333, 0.1667, 0.4256], ["Ga", 0.0, 0.5, 0.3831], ["Ga", 0.1667, 0.8333, 0.3831], ["Ga", 0.0, 0.0, 0.3831], ["Ga", 0.1667, 0.3333, 0.3831], ["Ga", 0.3333, 0.6667, 0.3831], ["Ga", 0.3333, 0.1667, 0.3831], ["Ga", 0.5, 0.5, 0.3831], ["Ga", 0.6667, 0.8333, 0.3831], ["Ga", 0.5, 0.0, 0.3831], ["Ga", 0.6667, 0.3333, 0.3831], ["Ga", 0.8333, 0.6667, 0.3831], ["Ga", 0.8333, 0.1667, 0.3831], ["N", 0.1667, 0.6667, 0.3692], ["N", 0.3333, 1.0, 0.3692], ["N", 0.1667, 0.1667, 0.3692], ["N", 0.3333, 0.5, 0.3692], ["N", 0.5, 0.8333, 0.3692], ["N", 0.5, 0.3333, 0.3692], ["N", 0.6667, 0.6667, 0.3692], ["N", 0.8333, 1.0, 0.3692], ["N", 0.6667, 0.1667, 0.3692], ["N", 0.8333, 0.5, 0.3692], ["N", 0.0, 0.8333, 0.3692], ["N", 1.0, 0.3333, 0.3692], ["H", 0.3333, 1.0, 0.3471], ["H", 0.1667, 0.1667, 0.3471], ["H", 0.3333, 0.5, 0.3471], ["H", 0.5, 0.8333, 0.3471], ["H", 0.6667, 0.6667, 0.3471], ["H", 0.6667, 0.1667, 0.3471], ["H", 0.8333, 0.5, 0.3471], ["H", 0.0, 0.8333, 0.3471], ["H", 1.0, 0.3333, 0.3471], ["Ga", 0.9995, 0.4962, 0.003], ["Ga", 0.1761, 0.8314, 0.999], ["Ga", 0.0072, 0.9996, 0.005], ["Ga", 0.1579, 0.3282, 0.998], ["Ga", 0.3352, 0.671, 0.0004], ["Ga", 0.3587, 0.1666, 0.9967], ["Ga", 0.4987, 0.4993, 0.9991], ["Ga", 0.6646, 0.8316, 0.002], ["Ga", 0.5054, 0.0229, 0.9975], ["Ga", 0.6681, 0.3268, 0.9986], ["Ga", 0.8276, 0.6575, 0.0001], ["Ga", 0.833, 0.1672, 0.0057], ["N", 0.1655, 0.665, 0.0145], ["N", 0.3301, 0.9953, 0.0147], ["N", 0.1777, 0.1684, 0.0102], ["N", 0.3289, 0.4973, 0.0116], ["N", 0.5021, 0.8444, 0.0123], ["N", 0.505, 0.3398, 0.0138], ["N", 0.6654, 0.6639, 0.0146], ["N", 0.8382, 0.9968, 0.0145], ["N", 0.67, 0.1682, 0.0166], ["N", 0.8338, 0.4974, 0.0144], ["N", 0.0021, 0.8281, 0.0108], ["N", 0.0025, 0.333, 0.0163], ["Ga", 0.1669, 0.667, 0.0567], ["Ga", 0.3335, 0.9999, 0.0563], ["Ga", 0.171, 0.1693, 0.0556], ["Ga", 0.3332, 0.4997, 0.0554], ["Ga", 0.4999, 0.8362, 0.0555], ["Ga", 0.5011, 0.3344, 0.0557], ["Ga", 0.6659, 0.6651, 0.0566], ["Ga", 0.8328, 0.9989, 0.0575], ["Ga", 0.6653, 0.1668, 0.0575], ["Ga", 0.8322, 0.4983, 0.0564], ["Ga", 0.0005, 0.8309, 0.0563], ["Ga", 0.0012, 0.3341, 0.0577], ["N", 0.0, 0.5, 0.0702], ["N", 0.1667, 0.8333, 0.0702], ["N", 0.0, 0.0, 0.0702], ["N", 0.1667, 0.3333, 0.0702], ["N", 0.3333, 0.6667, 0.0702], ["N", 0.3333, 0.1667, 0.0702], ["N", 0.5, 0.5, 0.0702], ["N", 0.6667, 0.8333, 0.0702], ["N", 0.5, 0.0, 0.0702], ["N", 0.6667, 0.3333, 0.0702], ["N", 0.8333, 0.6667, 0.0702], ["N", 0.8333, 0.1667, 0.0702], ["Ga", 0.0, 0.5, 0.1126], ["Ga", 0.1667, 0.8333, 0.1126], ["Ga", 0.0, 0.0, 0.1126], ["Ga", 0.1667, 0.3333, 0.1126], ["Ga", 0.3333, 0.6667, 0.1126], ["Ga", 0.3333, 0.1667, 0.1126], ["Ga", 0.5, 0.5, 0.1126], ["Ga", 0.6667, 0.8333, 0.1126], ["Ga", 0.5, 0.0, 0.1126], ["Ga", 0.6667, 0.3333, 0.1126], ["Ga", 0.8333, 0.6667, 0.1126], ["Ga", 0.8333, 0.1667, 0.1126], ["N", 0.1667, 0.6667, 0.1265], ["N", 0.3333, 1.0, 0.1265], ["N", 0.1667, 0.1667, 0.1265], ["N", 0.3333, 0.5, 0.1265], ["N", 0.5, 0.8333, 0.1265], ["N", 0.5, 0.3333, 0.1265], ["N", 0.6667, 0.6667, 0.1265], ["N", 0.8333, 1.0, 0.1265], ["N", 0.6667, 0.1667, 0.1265], ["N", 0.8333, 0.5, 0.1265], ["N", 0.0, 0.8333, 0.1265], ["N", 1.0, 0.3333, 0.1265], ["Ga", 0.1667, 0.6667, 0.1689], ["Ga", 0.3333, 1.0, 0.1689], ["Ga", 0.1667, 0.1667, 0.1689], ["Ga", 0.3333, 0.5, 0.1689], ["Ga", 0.5, 0.8333, 0.1689], ["Ga", 0.5, 0.3333, 0.1689], ["Ga", 0.6667, 0.6667, 0.1689], ["Ga", 0.8333, 1.0, 0.1689], ["Ga", 0.6667, 0.1667, 0.1689], ["Ga", 0.8333, 0.5, 0.1689], ["Ga", 0.0, 0.8333, 0.1689], ["Ga", 1.0, 0.3333, 0.1689], ["N", 0.0, 0.5, 0.1828], ["N", 0.1667, 0.8333, 0.1828], ["N", 0.0, 0.0, 0.1828], ["N", 0.1667, 0.3333, 0.1828], ["N", 0.3333, 0.6667, 0.1828], ["N", 0.3333, 0.1667, 0.1828], ["N", 0.5, 0.5, 0.1828], ["N", 0.6667, 0.8333, 0.1828], ["N", 0.5, 0.0, 0.1828], ["N", 0.6667, 0.3333, 0.1828], ["N", 0.8333, 0.6667, 0.1828], ["N", 0.8333, 0.1667, 0.1828], ["Ga", 0.0, 0.5, 0.2253], ["Ga", 0.1667, 0.8333, 0.2253], ["Ga", 0.0, 0.0, 0.2253], ["Ga", 0.1667, 0.3333, 0.2253], ["Ga", 0.3333, 0.6667, 0.2253], ["Ga", 0.3333, 0.1667, 0.2253], ["Ga", 0.5, 0.5, 0.2253], ["Ga", 0.6667, 0.8333, 0.2253], ["Ga", 0.5, 0.0, 0.2253], ["Ga", 0.6667, 0.3333, 0.2253], ["Ga", 0.8333, 0.6667, 0.2253], ["Ga", 0.8333, 0.1667, 0.2253], ["N", 0.1667, 0.6667, 0.2391], ["N", 0.3333, 1.0, 0.2391], ["N", 0.1667, 0.1667, 0.2391], ["N", 0.3333, 0.5, 0.2391], ["N", 0.5, 0.8333, 0.2391], ["N", 0.5, 0.3333, 0.2391], ["N", 0.6667, 0.6667, 0.2391], ["N", 0.8333, 1.0, 0.2391], ["N", 0.6667, 0.1667, 0.2391], ["N", 0.8333, 0.5, 0.2391], ["N", 0.0, 0.8333, 0.2391], ["N", 1.0, 0.3333, 0.2391], ["H", 0.3333, 1.0, 0.2613], ["H", 0.1667, 0.1667, 0.2613], ["H", 0.3333, 0.5, 0.2613], ["H", 0.5, 0.8333, 0.2613], ["H", 0.6667, 0.6667, 0.2613], ["H", 0.6667, 0.1667, 0.2613], ["H", 0.8333, 0.5, 0.2613], ["H", 0.0, 0.8333, 0.2613], ["H", 1.0, 0.3333, 0.2613], ["Al", 0.6493, 0.743, 0.7248], ["Al", 0.2798, 0.9288, 0.7988], ["B", 0.5333, 0.9225, 0.7024], ["Al", 0.8497, 0.5235, 0.8615], ["O", 0.8044, 0.4072, 0.8313], ["B", 0.4032, 0.1783, 0.6776], ["B", 0.4424, 0.376, 0.8004], ["B", 0.6435, 0.1439, 0.7709], ["Al", 0.2033, 0.203, 0.7206], ["Al", 0.7399, 0.5708, 0.7104], ["B", 0.686, 0.872, 0.8649], ["O", 0.646, 0.9436, 0.9297], ["N", 0.466, 0.5996, 0.7372], ["O", 0.9203, 0.1146, 0.9261], ["O", 0.2047, 0.5434, 0.8708], ["B", 0.174, 0.6816, 0.7198], ["O", 0.6691, 0.6628, 0.6891], ["B", 0.4027, 0.669, 0.7235], ["Al", 0.9847, 0.1102, 0.8488], ["O", 0.8678, 0.5438, 0.6942], ["B", 0.9243, 0.1809, 0.9517], ["B", 0.6232, 0.1406, 0.6679], ["O", 0.4135, 0.8841, 0.8018], ["O", 0.3016, 0.763, 0.916], ["N", 0.8153, 0.8044, 0.8183], ["N", 0.1045, 0.2271, 0.8794], ["B", 0.9132, 0.3135, 0.74], ["Al", 0.8369, 0.8234, 0.6638], ["O", 0.6545, 0.7802, 0.9639], ["B", 0.5878, 0.2598, 0.9484], ["Al", 0.9823, 0.6847, 0.6696], ["Al", 0.6763, 0.6428, 0.9417], ["B", 0.1666, 0.9857, 0.7584], ["B", 0.5829, 0.6298, 0.8869], ["Al", 0.4552, 0.3995, 0.9257], ["O", 0.8409, 0.9772, 0.7841], ["N", 0.1017, 0.0246, 0.7376], ["Al", 0.8377, 0.1051, 0.713], ["N", 0.5471, 0.3013, 0.9226], ["O", 0.7397, 0.1918, 0.9022], ["O", 0.9048, 0.1874, 0.7491], ["Al", 0.0863, 0.3836, 0.8842], ["O", 0.2534, 0.3747, 0.6944], ["O", 0.0803, 0.6866, 0.7382], ["Al", 0.1057, 0.1777, 0.9269], ["Al", 0.8837, 0.5352, 0.9378], ["O", 0.2708, 0.6476, 0.7283], ["O", 0.5011, 0.1378, 0.6772], ["O", 0.2813, 0.3071, 0.9143], ["O", 0.9131, 0.631, 0.7938], ["O", 0.7514, 0.2109, 0.7904], ["O", 0.9513, 0.2123, 0.8209], ["O", 0.7933, 0.7091, 0.7372], ["Al", 0.7579, 0.0447, 0.9012], ["O", 0.1478, 0.2944, 0.6427], ["N", 0.6112, 0.5276, 0.903], ["O", 0.1567, 0.7992, 0.6474], ["Al", 0.7401, 0.4803, 0.8049], ["O", 0.1227, 0.0368, 0.9396], ["O", 0.756, 0.448, 0.765], ["N", 0.508, 0.7774, 0.7028], ["O", 0.1504, 0.8017, 0.8244], ["O", 0.4409, 0.9478, 0.7157], ["O", 0.92, 0.3461, 0.8697], ["B", 0.6517, 0.352, 0.7464], ["Al", 0.9504, 0.5648, 0.762], ["O", 0.74, 0.7939, 0.9196], ["B", 0.5414, 0.9098, 0.7928], ["B", 0.8081, 0.3146, 0.8904], ["O", 0.8131, 0.1535, 0.9666], ["O", 0.6182, 0.4063, 0.7233], ["O", 0.9726, 0.528, 0.6485], ["N", 0.7851, 0.4336, 0.8968], ["Al", 0.8894, 0.4012, 0.6795], ["O", 0.312, 0.0705, 0.8238], ["O", 0.7988, 0.9245, 0.7186], ["O", 0.5593, 0.3821, 0.8103], ["O", 0.3061, 0.2763, 0.8091], ["O", 0.8064, 0.6205, 0.9599], ["O", 0.9821, 0.9833, 0.6458], ["B", 0.2831, 0.758, 0.9448], ["O", 0.8387, 0.1161, 0.6468], ["B", 0.4001, 0.4659, 0.7542], ["O", 0.5085, 0.5012, 0.958], ["O", 0.4529, 0.5328, 0.6488], ["O", 0.0286, 0.6542, 0.8678], ["O", 0.347, 0.165, 0.7059], ["Al", 0.9359, 0.8807, 0.7248], ["O", 0.0016, 0.4868, 0.9616], ["N", 0.6818, 0.8521, 0.6505], ["O", 0.2237, 0.8403, 0.9571], ["O", 0.1635, 0.8921, 0.8884], ["Al", 0.2961, 0.0258, 0.8629], ["N", 0.0258, 0.182, 0.6977], ["O", 0.163, 0.711, 0.6899], ["O", 0.0624, 0.4201, 0.6853], ["O", 0.307, 0.1821, 0.8745], ["B", 0.4615, 0.9084, 0.8642], ["N", 0.0775, 0.2954, 0.958], ["B", 0.68, 0.8496, 0.9371], ["O", 0.0813, 0.5171, 0.8204], ["O", 0.3481, 0.7778, 0.8579], ["O", 0.105, 0.9068, 0.7829], ["Al", 0.8665, 0.1429, 0.7865], ["O", 0.9795, 0.4255, 0.7565], ["O", 0.5774, 0.9008, 0.8738], ["Al", 0.5414, 0.6935, 0.6703], ["Al", 0.1295, 0.8883, 0.9298], ["Al", 0.9347, 0.3617, 0.8282], ["Al", 0.3154, 0.363, 0.6606], ["B", 0.6946, 0.9957, 0.6577], ["Al", 0.4304, 0.0891, 0.7302], ["B", 0.0545, 0.4118, 0.9466], ["O", 0.4503, 0.0216, 0.8666], ["B", 0.743, 0.7103, 0.8418], ["B", 0.2243, 0.7372, 0.662], ["N", 0.3553, 0.2244, 0.6534], ["N", 0.4935, 0.1561, 0.9699], ["B", 0.1088, 0.3352, 0.693], ["B", 0.7557, 0.877, 0.8029], ["O", 0.4638, 0.6224, 0.8982], ["N", 0.655, 0.7254, 0.8624], ["O", 0.9552, 0.819, 0.6901], ["N", 0.8179, 0.9958, 0.8671], ["O", 0.5986, 0.9993, 0.7689], ["Al", 0.9848, 0.7987, 0.809], ["O", 0.7267, 0.3518, 0.9582], ["O", 0.3175, 0.7066, 0.6499], ["B", 0.2396, 0.1464, 0.8208], ["O", 0.8439, 0.2879, 0.7137], ["N", 0.5882, 0.2051, 0.7515], ["O", 0.3145, 0.6781, 0.9615], ["O", 0.5875, 0.0254, 0.6439], ["B", 0.0612, 0.744, 0.8915], ["O", 0.6166, 0.854, 0.8066], ["O", 0.8506, 0.6908, 0.6449], ["O", 0.7309, 0.2776, 0.6581], ["O", 0.459, 0.479, 0.7813], ["B", 0.6475, 0.4147, 0.9052], ["Al", 0.1685, 0.6611, 0.8427], ["B", 0.2373, 0.2399, 0.8854], ["N", 0.0014, 0.7068, 0.9191], ["Al", 0.3459, 0.6772, 0.8895], ["O", 0.1036, 0.074, 0.8301], ["O", 0.307, 0.016, 0.7601], ["N", 0.6673, 0.0393, 0.688], ["Al", 0.0052, 0.1423, 0.6591], ["O", 0.7658, 0.5979, 0.8431], ["O", 0.058, 0.4297, 0.9184], ["O", 0.2982, 0.3363, 0.7461]]}, "structure_after_r2scan": {"lattice_angstrom": [[9.567, 5.524, 0.0], [-9.567, 5.524, 0.0], [0.0, 0.0, 46.118]], "sites_fractional": [["Ga", 0.9978, 0.5045, 0.6103], ["Ga", 0.1673, 0.833, 0.6078], ["Ga", 0.0001, 0.9965, 0.6062], ["Ga", 0.1622, 0.3302, 0.6041], ["Ga", 0.3284, 0.6707, 0.61], ["Ga", 0.3383, 0.1746, 0.6141], ["Ga", 0.4992, 0.507, 0.6093], ["Ga", 0.6699, 0.8372, 0.6088], ["Ga", 0.5064, 0.0013, 0.6065], ["Ga", 0.6762, 0.3297, 0.6129], ["Ga", 0.8339, 0.6657, 0.6066], ["Ga", 0.8323, 0.1633, 0.607], ["N", 0.1644, 0.6657, 0.5941], ["N", 0.3373, 0.0054, 0.5973], ["N", 0.1711, 0.1642, 0.5939], ["N", 0.3307, 0.5033, 0.5948], ["N", 0.4985, 0.83, 0.5946], ["N", 0.508, 0.3394, 0.5981], ["N", 0.6657, 0.6684, 0.5949], ["N", 0.8343, 0.999, 0.5925], ["N", 0.6705, 0.1707, 0.5934], ["N", 0.8293, 0.4964, 0.5949], ["N", 0.0031, 0.8326, 0.5933], ["N", 0.9958, 0.336, 0.5948], ["Ga", 0.1662, 0.6659, 0.5522], ["Ga", 0.3337, 0.0019, 0.5533], ["Ga", 0.1681, 0.1654, 0.552], ["Ga", 0.3338, 0.5017, 0.5522], ["Ga", 0.4996, 0.8322, 0.5523], ["Ga", 0.502, 0.334, 0.5541], ["Ga", 0.6662, 0.6669, 0.5523], ["Ga", 0.8331, 0.9996, 0.5513], ["Ga", 0.6677, 0.1686, 0.5517], ["Ga", 0.8319, 0.4981, 0.5526], ["Ga", 0.0007, 0.8333, 0.5515], ["Ga", 0.9985, 0.3342, 0.5521], ["N", 0.0, 0.5, 0.5382], ["N", 0.1667, 0.8333, 0.5382], ["N", 0.0, 0.0, 0.5382], ["N", 0.1667, 0.3333, 0.5382], ["N", 0.3333, 0.6667, 0.5382], ["N", 0.3333, 0.1667, 0.5382], ["N", 0.5, 0.5, 0.5382], ["N", 0.6667, 0.8333, 0.5382], ["N", 0.5, 0.0, 0.5382], ["N", 0.6667, 0.3333, 0.5382], ["N", 0.8333, 0.6667, 0.5382], ["N", 0.8333, 0.1667, 0.5382], ["Ga", 0.0, 0.5, 0.4958], ["Ga", 0.1667, 0.8333, 0.4958], ["Ga", 0.0, 0.0, 0.4958], ["Ga", 0.1667, 0.3333, 0.4958], ["Ga", 0.3333, 0.6667, 0.4958], ["Ga", 0.3333, 0.1667, 0.4958], ["Ga", 0.5, 0.5, 0.4958], ["Ga", 0.6667, 0.8333, 0.4958], ["Ga", 0.5, 0.0, 0.4958], ["Ga", 0.6667, 0.3333, 0.4958], ["Ga", 0.8333, 0.6667, 0.4958], ["Ga", 0.8333, 0.1667, 0.4958], ["N", 0.1667, 0.6667, 0.4819], ["N", 0.3333, 1.0, 0.4819], ["N", 0.1667, 0.1667, 0.4819], ["N", 0.3333, 0.5, 0.4819], ["N", 0.5, 0.8333, 0.4819], ["N", 0.5, 0.3333, 0.4819], ["N", 0.6667, 0.6667, 0.4819], ["N", 0.8333, 1.0, 0.4819], ["N", 0.6667, 0.1667, 0.4819], ["N", 0.8333, 0.5, 0.4819], ["N", 0.0, 0.8333, 0.4819], ["N", 1.0, 0.3333, 0.4819], ["Ga", 0.1667, 0.6667, 0.4394], ["Ga", 0.3333, 1.0, 0.4394], ["Ga", 0.1667, 0.1667, 0.4394], ["Ga", 0.3333, 0.5, 0.4394], ["Ga", 0.5, 0.8333, 0.4394], ["Ga", 0.5, 0.3333, 0.4394], ["Ga", 0.6667, 0.6667, 0.4394], ["Ga", 0.8333, 1.0, 0.4394], ["Ga", 0.6667, 0.1667, 0.4394], ["Ga", 0.8333, 0.5, 0.4394], ["Ga", 0.0, 0.8333, 0.4394], ["Ga", 1.0, 0.3333, 0.4394], ["N", 0.0, 0.5, 0.4256], ["N", 0.1667, 0.8333, 0.4256], ["N", 0.0, 0.0, 0.4256], ["N", 0.1667, 0.3333, 0.4256], ["N", 0.3333, 0.6667, 0.4256], ["N", 0.3333, 0.1667, 0.4256], ["N", 0.5, 0.5, 0.4256], ["N", 0.6667, 0.8333, 0.4256], ["N", 0.5, 0.0, 0.4256], ["N", 0.6667, 0.3333, 0.4256], ["N", 0.8333, 0.6667, 0.4256], ["N", 0.8333, 0.1667, 0.4256], ["Ga", 0.0, 0.5, 0.3831], ["Ga", 0.1667, 0.8333, 0.3831], ["Ga", 0.0, 0.0, 0.3831], ["Ga", 0.1667, 0.3333, 0.3831], ["Ga", 0.3333, 0.6667, 0.3831], ["Ga", 0.3333, 0.1667, 0.3831], ["Ga", 0.5, 0.5, 0.3831], ["Ga", 0.6667, 0.8333, 0.3831], ["Ga", 0.5, 0.0, 0.3831], ["Ga", 0.6667, 0.3333, 0.3831], ["Ga", 0.8333, 0.6667, 0.3831], ["Ga", 0.8333, 0.1667, 0.3831], ["N", 0.1667, 0.6667, 0.3692], ["N", 0.3333, 1.0, 0.3692], ["N", 0.1667, 0.1667, 0.3692], ["N", 0.3333, 0.5, 0.3692], ["N", 0.5, 0.8333, 0.3692], ["N", 0.5, 0.3333, 0.3692], ["N", 0.6667, 0.6667, 0.3692], ["N", 0.8333, 1.0, 0.3692], ["N", 0.6667, 0.1667, 0.3692], ["N", 0.8333, 0.5, 0.3692], ["N", 0.0, 0.8333, 0.3692], ["N", 1.0, 0.3333, 0.3692], ["H", 0.3333, 1.0, 0.3471], ["H", 0.1667, 0.1667, 0.3471], ["H", 0.3333, 0.5, 0.3471], ["H", 0.5, 0.8333, 0.3471], ["H", 0.6667, 0.6667, 0.3471], ["H", 0.6667, 0.1667, 0.3471], ["H", 0.8333, 0.5, 0.3471], ["H", 0.0, 0.8333, 0.3471], ["H", 1.0, 0.3333, 0.3471], ["Ga", 0.9976, 0.4958, 0.0021], ["Ga", 0.1736, 0.8304, 0.9983], ["Ga", 0.0073, 0.9994, 0.0017], ["Ga", 0.1544, 0.3277, 0.9972], ["Ga", 0.3335, 0.6715, 0.9997], ["Ga", 0.3557, 0.1657, 0.9967], ["Ga", 0.4952, 0.498, 0.9988], ["Ga", 0.6625, 0.831, 0.0016], ["Ga", 0.5028, 0.0219, 0.9971], ["Ga", 0.6651, 0.3259, 0.9982], ["Ga", 0.8235, 0.6562, 0.9996], ["Ga", 0.8306, 0.1662, 0.0054], ["N", 0.1635, 0.6645, 0.0143], ["N", 0.3274, 0.9939, 0.0147], ["N", 0.176, 0.1687, 0.0101], ["N", 0.3263, 0.4974, 0.0115], ["N", 0.5004, 0.844, 0.0124], ["N", 0.5035, 0.3396, 0.0139], ["N", 0.6625, 0.663, 0.0146], ["N", 0.8381, 0.996, 0.0138], ["N", 0.6676, 0.1677, 0.0166], ["N", 0.8321, 0.497, 0.0141], ["N", 0.9998, 0.8276, 0.0104], ["N", 0.0001, 0.3326, 0.016], ["Ga", 0.1664, 0.6669, 0.0563], ["Ga", 0.333, 0.9995, 0.0561], ["Ga", 0.1703, 0.1687, 0.055], ["Ga", 0.3325, 0.4995, 0.055], ["Ga", 0.4995, 0.8363, 0.0553], ["Ga", 0.5009, 0.3345, 0.0556], ["Ga", 0.6656, 0.6649, 0.0563], ["Ga", 0.8335, 0.9987, 0.0568], ["Ga", 0.665, 0.1668, 0.0574], ["Ga", 0.8322, 0.4985, 0.056], ["Ga", 0.0003, 0.8314, 0.0555], ["Ga", 0.0011, 0.3343, 0.0574], ["N", 0.0, 0.5, 0.0702], ["N", 0.1667, 0.8333, 0.0702], ["N", 0.0, 0.0, 0.0702], ["N", 0.1667, 0.3333, 0.0702], ["N", 0.3333, 0.6667, 0.0702], ["N", 0.3333, 0.1667, 0.0702], ["N", 0.5, 0.5, 0.0702], ["N", 0.6667, 0.8333, 0.0702], ["N", 0.5, 0.0, 0.0702], ["N", 0.6667, 0.3333, 0.0702], ["N", 0.8333, 0.6667, 0.0702], ["N", 0.8333, 0.1667, 0.0702], ["Ga", 0.0, 0.5, 0.1126], ["Ga", 0.1667, 0.8333, 0.1126], ["Ga", 0.0, 0.0, 0.1126], ["Ga", 0.1667, 0.3333, 0.1126], ["Ga", 0.3333, 0.6667, 0.1126], ["Ga", 0.3333, 0.1667, 0.1126], ["Ga", 0.5, 0.5, 0.1126], ["Ga", 0.6667, 0.8333, 0.1126], ["Ga", 0.5, 0.0, 0.1126], ["Ga", 0.6667, 0.3333, 0.1126], ["Ga", 0.8333, 0.6667, 0.1126], ["Ga", 0.8333, 0.1667, 0.1126], ["N", 0.1667, 0.6667, 0.1265], ["N", 0.3333, 1.0, 0.1265], ["N", 0.1667, 0.1667, 0.1265], ["N", 0.3333, 0.5, 0.1265], ["N", 0.5, 0.8333, 0.1265], ["N", 0.5, 0.3333, 0.1265], ["N", 0.6667, 0.6667, 0.1265], ["N", 0.8333, 1.0, 0.1265], ["N", 0.6667, 0.1667, 0.1265], ["N", 0.8333, 0.5, 0.1265], ["N", 0.0, 0.8333, 0.1265], ["N", 1.0, 0.3333, 0.1265], ["Ga", 0.1667, 0.6667, 0.1689], ["Ga", 0.3333, 1.0, 0.1689], ["Ga", 0.1667, 0.1667, 0.1689], ["Ga", 0.3333, 0.5, 0.1689], ["Ga", 0.5, 0.8333, 0.1689], ["Ga", 0.5, 0.3333, 0.1689], ["Ga", 0.6667, 0.6667, 0.1689], ["Ga", 0.8333, 1.0, 0.1689], ["Ga", 0.6667, 0.1667, 0.1689], ["Ga", 0.8333, 0.5, 0.1689], ["Ga", 0.0, 0.8333, 0.1689], ["Ga", 1.0, 0.3333, 0.1689], ["N", 0.0, 0.5, 0.1828], ["N", 0.1667, 0.8333, 0.1828], ["N", 0.0, 0.0, 0.1828], ["N", 0.1667, 0.3333, 0.1828], ["N", 0.3333, 0.6667, 0.1828], ["N", 0.3333, 0.1667, 0.1828], ["N", 0.5, 0.5, 0.1828], ["N", 0.6667, 0.8333, 0.1828], ["N", 0.5, 0.0, 0.1828], ["N", 0.6667, 0.3333, 0.1828], ["N", 0.8333, 0.6667, 0.1828], ["N", 0.8333, 0.1667, 0.1828], ["Ga", 0.0, 0.5, 0.2253], ["Ga", 0.1667, 0.8333, 0.2253], ["Ga", 0.0, 0.0, 0.2253], ["Ga", 0.1667, 0.3333, 0.2253], ["Ga", 0.3333, 0.6667, 0.2253], ["Ga", 0.3333, 0.1667, 0.2253], ["Ga", 0.5, 0.5, 0.2253], ["Ga", 0.6667, 0.8333, 0.2253], ["Ga", 0.5, 0.0, 0.2253], ["Ga", 0.6667, 0.3333, 0.2253], ["Ga", 0.8333, 0.6667, 0.2253], ["Ga", 0.8333, 0.1667, 0.2253], ["N", 0.1667, 0.6667, 0.2391], ["N", 0.3333, 1.0, 0.2391], ["N", 0.1667, 0.1667, 0.2391], ["N", 0.3333, 0.5, 0.2391], ["N", 0.5, 0.8333, 0.2391], ["N", 0.5, 0.3333, 0.2391], ["N", 0.6667, 0.6667, 0.2391], ["N", 0.8333, 1.0, 0.2391], ["N", 0.6667, 0.1667, 0.2391], ["N", 0.8333, 0.5, 0.2391], ["N", 0.0, 0.8333, 0.2391], ["N", 1.0, 0.3333, 0.2391], ["H", 0.3333, 1.0, 0.2613], ["H", 0.1667, 0.1667, 0.2613], ["H", 0.3333, 0.5, 0.2613], ["H", 0.5, 0.8333, 0.2613], ["H", 0.6667, 0.6667, 0.2613], ["H", 0.6667, 0.1667, 0.2613], ["H", 0.8333, 0.5, 0.2613], ["H", 0.0, 0.8333, 0.2613], ["H", 1.0, 0.3333, 0.2613], ["Al", 0.6478, 0.7497, 0.7253], ["Al", 0.2816, 0.943, 0.7987], ["B", 0.5396, 0.9339, 0.7034], ["Al", 0.8422, 0.5248, 0.8628], ["O", 0.7859, 0.4117, 0.8329], ["B", 0.4014, 0.1785, 0.678], ["B", 0.4297, 0.3949, 0.8031], ["B", 0.6595, 0.1848, 0.7768], ["Al", 0.2074, 0.2101, 0.7215], ["Al", 0.7417, 0.5794, 0.7114], ["B", 0.6731, 0.872, 0.8653], ["O", 0.6348, 0.9405, 0.9305], ["N", 0.4647, 0.6068, 0.7374], ["O", 0.907, 0.113, 0.9254], ["O", 0.1878, 0.5328, 0.8689], ["B", 0.1713, 0.6888, 0.7215], ["O", 0.669, 0.6691, 0.6894], ["B", 0.4023, 0.6779, 0.7241], ["Al", 0.9702, 0.1043, 0.8481], ["O", 0.8636, 0.5473, 0.6937], ["B", 0.9137, 0.1784, 0.951], ["B", 0.6165, 0.1382, 0.6662], ["O", 0.4111, 0.8933, 0.7999], ["O", 0.2823, 0.7495, 0.9151], ["N", 0.8107, 0.8129, 0.8201], ["N", 0.0912, 0.2195, 0.8789], ["B", 0.8974, 0.3188, 0.7385], ["Al", 0.8334, 0.8247, 0.6648], ["O", 0.6384, 0.7722, 0.964], ["B", 0.5805, 0.2567, 0.948], ["Al", 0.982, 0.6904, 0.6702], ["Al", 0.6618, 0.6364, 0.9412], ["B", 0.1671, 0.9913, 0.7584], ["B", 0.5686, 0.6265, 0.8867], ["Al", 0.4412, 0.3914, 0.9252], ["O", 0.8312, 0.9721, 0.7828], ["N", 0.1019, 0.0311, 0.7379], ["Al", 0.8345, 0.1109, 0.7124], ["N", 0.538, 0.2981, 0.9227], ["O", 0.7248, 0.19, 0.9034], ["O", 0.884, 0.1913, 0.7488], ["Al", 0.0674, 0.3734, 0.8824], ["O", 0.2501, 0.3758, 0.695], ["O", 0.0799, 0.6969, 0.7399], ["Al", 0.0909, 0.17, 0.9261], ["Al", 0.869, 0.5274, 0.9376], ["O", 0.2717, 0.6594, 0.7297], ["O", 0.4932, 0.1307, 0.6755], ["O", 0.2681, 0.2898, 0.914], ["O", 0.9174, 0.6506, 0.7973], ["O", 0.7822, 0.2633, 0.7921], ["O", 0.9328, 0.2034, 0.8207], ["O", 0.7921, 0.7183, 0.7376], ["Al", 0.7394, 0.0414, 0.9008], ["O", 0.1473, 0.2966, 0.6433], ["N", 0.5969, 0.5232, 0.9031], ["O", 0.1548, 0.8009, 0.6479], ["Al", 0.7354, 0.5043, 0.8082], ["O", 0.097, 0.0257, 0.9429], ["O", 0.7534, 0.4729, 0.7683], ["N", 0.5067, 0.7862, 0.703], ["O", 0.1584, 0.8311, 0.83], ["O", 0.4651, 0.9708, 0.7204], ["O", 0.9007, 0.338, 0.8692], ["B", 0.6529, 0.3729, 0.75], ["Al", 0.9507, 0.5782, 0.7655], ["O", 0.7284, 0.7903, 0.9199], ["B", 0.5439, 0.9231, 0.7958], ["B", 0.7949, 0.3109, 0.8906], ["O", 0.8047, 0.1521, 0.9667], ["O", 0.6202, 0.4175, 0.7253], ["O", 0.9714, 0.5305, 0.6484], ["N", 0.7753, 0.4323, 0.8976], ["Al", 0.8878, 0.4067, 0.6792], ["O", 0.3129, 0.0874, 0.8214], ["O", 0.7976, 0.9311, 0.7177], ["O", 0.5515, 0.4097, 0.8123], ["O", 0.2951, 0.2905, 0.8124], ["O", 0.7907, 0.6138, 0.9602], ["O", 0.9795, 0.9856, 0.6465], ["B", 0.2708, 0.7527, 0.944], ["O", 0.8386, 0.1207, 0.6466], ["B", 0.3944, 0.4758, 0.7554], ["O", 0.4952, 0.4928, 0.9579], ["O", 0.4523, 0.5362, 0.6493], ["O", 0.0216, 0.6497, 0.8689], ["O", 0.3557, 0.1735, 0.7069], ["Al", 0.9353, 0.8887, 0.7253], ["O", 0.9949, 0.4829, 0.961], ["N", 0.6806, 0.8547, 0.6506], ["O", 0.2134, 0.8367, 0.9566], ["O", 0.1452, 0.8852, 0.8899], ["Al", 0.262, 0.9975, 0.8588], ["N", 0.0223, 0.186, 0.6981], ["O", 0.1602, 0.7148, 0.6909], ["O", 0.0609, 0.4248, 0.6857], ["O", 0.2798, 0.1555, 0.8737], ["B", 0.4453, 0.901, 0.864], ["N", 0.0688, 0.2912, 0.9575], ["B", 0.6676, 0.845, 0.9372], ["O", 0.057, 0.5176, 0.819], ["O", 0.3397, 0.7664, 0.8568], ["O", 0.1068, 0.9058, 0.7824], ["Al", 0.8435, 0.1342, 0.7862], ["O", 0.9647, 0.4367, 0.7527], ["O", 0.5666, 0.9052, 0.8746], ["Al", 0.5393, 0.6984, 0.671], ["Al", 0.1112, 0.8824, 0.9301], ["Al", 0.9056, 0.3545, 0.8243], ["Al", 0.3147, 0.3663, 0.6615], ["B", 0.6936, 0.9979, 0.6573], ["Al", 0.4407, 0.1062, 0.7333], ["B", 0.0473, 0.4079, 0.9456], ["O", 0.4242, 0.0081, 0.8645], ["B", 0.7374, 0.7175, 0.8434], ["B", 0.2212, 0.7381, 0.6629], ["N", 0.3517, 0.2253, 0.6541], ["N", 0.4895, 0.1552, 0.9702], ["B", 0.106, 0.3387, 0.6934], ["B", 0.7493, 0.878, 0.8032], ["O", 0.4486, 0.6164, 0.898], ["N", 0.6424, 0.7259, 0.8631], ["O", 0.954, 0.8228, 0.6908], ["N", 0.8055, 0.9937, 0.8676], ["O", 0.6346, 0.0438, 0.7794], ["Al", 0.9863, 0.8227, 0.811], ["O", 0.7198, 0.3507, 0.9579], ["O", 0.3132, 0.7059, 0.6505], ["B", 0.2337, 0.1546, 0.8208], ["O", 0.8332, 0.2894, 0.7113], ["N", 0.5921, 0.2264, 0.7565], ["O", 0.3091, 0.6792, 0.9613], ["O", 0.5857, 0.0255, 0.643], ["B", 0.0481, 0.7376, 0.8927], ["O", 0.6087, 0.8529, 0.8072], ["O", 0.8505, 0.6952, 0.6453], ["O", 0.7213, 0.2817, 0.6549], ["O", 0.4372, 0.4944, 0.7838], ["B", 0.637, 0.4121, 0.9054], ["Al", 0.155, 0.6544, 0.843], ["B", 0.2202, 0.2229, 0.8844], ["N", 0.986, 0.6993, 0.9201], ["Al", 0.3269, 0.6638, 0.8886], ["O", 0.0925, 0.0674, 0.8285], ["O", 0.3093, 0.0289, 0.7605], ["N", 0.6669, 0.0444, 0.6869], ["Al", 0.0036, 0.1452, 0.6596], ["O", 0.7649, 0.6093, 0.8457], ["O", 0.051, 0.4244, 0.9174], ["O", 0.3009, 0.3432, 0.7467]]}, "definitions": "The barrier for holes is the channel's valence edge less the insulator's, and that for electrons is the insulator's conduction edge less the channel's. By our own rule, the glass's valence edge passes over one filled level for every 20 anions, which in oxides usually puts it 0.2 to 0.7 eV under the highest, and with nitrogen can put it further. Its conduction edge passes over up to as many empty levels that are spread over fewer than ten atoms.", "run_times": ["r²SCAN and HSE06 on the channel's crystal (4 atoms): 11 s on 16 vCPUs (Intel Xeon).", "melt, quench and vibrations of the glass with PET-MAD, 6 runs (132 atoms): 3,272 to 4,086 s each on 4 vCPUs (AMD EPYC).", "r²SCAN relaxation of the glass in the DFT code, 6 runs (132 atoms): 160 to 416 s each on 16 vCPUs (AMD EPYC, Intel Xeon).", "levels of the glass in the DFT code, once with HSE06 and twice with dielectric-dependent PBE0, 6 runs (132 atoms): 178 to 920 s each on 16 vCPUs (AMD EPYC, Intel Xeon).", "melt and quench of the insulator on the channel with PET-MAD, 10 runs (318 atoms): 920 to 4,682 s each on 16 vCPUs (AMD EPYC, Intel Xeon).", "r²SCAN relaxation of the stack in the DFT code, 10 runs (408 atoms): 345 to 1,339 s each on 16 vCPUs (AMD EPYC, Intel Xeon)."]}